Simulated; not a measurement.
{"formula": "Sr2CuRhO5", "space_group": "Cmc2_1", "property": "phonon spectrum", "method": {"name": "harmonic phonons by finite displacements in r²SCAN", "program": "The DFT code for the forces and phonopy 4.13 for the interpolation, with our own scripts for the force constants and sums", "known_error": "In our tests on crystals that r²SCAN makes magnetic metals, the highest optical frequency at Γ, without any longitudinal shift, was typically 4% from the measured one and at worst 19% (12 crystals), but it gave a stable ferromagnet (hcp Co) a large imaginary mode in two programs."}, "notes": ["The force constants are from frozen waves at 8 distinct wavevectors, on a superlattice that is at least 6 Å across.", "Its magnetic state has less symmetry than its space group, as has any distortion that comes with it, which can split modes, and where it makes two kinds of one named point, the softer is listed.", "The electrons are smeared by 0.15 eV, which weakens any anomaly that comes from the Fermi surface.", "On a superlattice under 10 Å across the displacements may be off by 5% or more, since it has few of the long waves on which they rest.", "The sums over the modes are given whether or not the crystal survives to each temperature, and leave out anharmonicity, thermal expansion, the electrons' part and the spins' part.", "The k-points can move a metal's low modes far: in our tests a denser mesh raised one by half in one metal, and made a large imaginary one real in another.", "The spectrum is that of this magnetic state, and weak moments that the real metal lacks could hide an instability.", "An instability that the Fermi surface causes between the calculated wavevectors could be missed, as could a weak one to a uniform strain.", "The Debye temperature is that of a Debye spectrum with the same mean frequency, and can lie far from the usual one, which rests on the sound waves.", "The dispersion's lines are in the reciprocal axes of the conventional cell, and run from Γ up to the wave that doubles the primitive cell. A point with * is interpolated, which is least sure for the lowest branches, and can make a real mode imaginary. On a superlattice under 10 Å across, a low mode with * can be off by half or more, as one was in our test of HfVGe. The moments make some equivalent directions unlike. Each line is only one of those, and its indices don't say which.", "Wavevectors q are in the reciprocal axes of the conventional cell. After ≡ comes the shortest equivalent one.", "The remaining notes are on the crystal's structure and ground state.", "r²SCAN binds monovalent Cu in oxides too weakly against divalent Cu and the metal, by about 0.1 eV for each Cu atom in our test against measurement. So it makes Cu₂O unstable against CuO and Cu, though the real one is stable.", "r²SCAN can choose the wrong magnetic order, or give one to a crystal that really has none."], "caution": "Some of these results are doubtful; see the notes after them.", "structure": {"cell": {"a": 3.322, "b": 14.542, "c": 9.626}, "sites": [["Sr", "4a", 0, 0.1221, 0], ["Sr", "4a", 0, 0.1254, 0.3988], ["Cu", "4a", 0, 0.4616, 0.2291], ["Rh", "4a", 0, 0.2124, 0.6943], ["O", "4a", 0, 0.0725, 0.6745], ["O", "4a", 0, 0.2894, 0.0644], ["O", "4a", 0, 0.293, 0.3238], ["O", "4a", 0, 0.3476, 0.6968], ["O", "4a", 0, 0.4958, 0.4152]], "relaxed_in": "r²SCAN", "starting_structure": "a calculated one from the Alexandria database"}, "values": {"has_imaginary_modes": false, "highest_frequency_cm-1": 708, "optical_frequencies_at_gamma_cm-1": [82, 84, 87, 91, 101, 102, 107, 112, 112, 120, 131, 140, 142, 147, 148, 152, 165, 169, 178, 187, 197, 269, 274, 295, 295, 312, 312, 329, 346, 361, 364, 369, 378, 379, 384, 395, 412, 415, 423, 426, 429, 478, 483, 491, 506, 509, 523, 543, 547, 705, 706], "frequencies_at_zone_boundary_cm-1": {"q = (1/2, 1/2, 0)": [46, 93, 97, 102, 105, 120, 122, 128, 131, 135, 135, 140, 164, 167, 177, 180, 189, 192, 202, 206, 237, 241, 280, 280, 302, 312, 313, 325, 334, 336, 345, 349, 353, 360, 363, 364, 383, 385, 396, 400, 404, 418, 448, 448, 468, 470, 476, 483, 491, 504, 513, 515, 707, 707], "q = (1, 0, 0) ≡ (0, 1, 0)": [48, 56, 62, 71, 72, 73, 89, 92, 94, 106, 114, 116, 118, 122, 138, 142, 150, 152, 159, 168, 173, 174, 194, 203, 263, 266, 294, 295, 311, 312, 342, 345, 362, 367, 368, 372, 381, 394, 395, 404, 413, 414, 423, 424, 479, 482, 490, 505, 526, 532, 546, 553, 705, 706], "q = (0, 0, 1/2)": [48, 48, 51, 51, 73, 73, 103, 103, 108, 108, 116, 116, 123, 123, 132, 132, 147, 147, 157, 157, 178, 178, 193, 193, 271, 271, 295, 295, 312, 312, 336, 336, 362, 362, 377, 377, 382, 382, 402, 402, 419, 419, 426, 426, 479, 479, 505, 505, 510, 510, 546, 546, 705, 705], "q = (1, 0, 1/2) ≡ (0, 1, 1/2)": [53, 53, 75, 75, 76, 76, 84, 84, 94, 94, 118, 118, 128, 128, 139, 139, 150, 150, 152, 152, 178, 178, 200, 200, 264, 264, 294, 294, 312, 312, 345, 345, 362, 362, 379, 379, 383, 383, 393, 393, 415, 415, 427, 427, 480, 480, 498, 498, 528, 528, 550, 550, 706, 706], "q = (1/2, 1/2, 1/2)": [80, 80, 102, 102, 106, 106, 122, 122, 132, 132, 141, 141, 165, 165, 179, 179, 188, 188, 205, 205, 239, 239, 280, 280, 309, 309, 318, 318, 336, 336, 347, 347, 358, 358, 368, 368, 376, 376, 386, 386, 420, 420, 449, 449, 469, 469, 480, 480, 499, 499, 513, 513, 707, 707]}, "dispersion_cm-1": {"(ζ, 0, 0)": {"ζ = 0": [0, 0, 0, 82, 84, 87, 91, 101, 102, 107, 112, 112, 120, 131, 140, 142, 147, 148, 152, 165, 169, 178, 187, 197, 269, 274, 295, 295, 312, 312, 329, 346, 361, 364, 369, 378, 379, 384, 395, 412, 415, 423, 426, 429, 478, 483, 491, 506, 509, 523, 543, 547, 705, 706], "ζ = 1/2*": [47, 96, 98, 101, 104, 120, 122, 128, 130, 134, 135, 141, 166, 167, 176, 182, 188, 191, 203, 206, 238, 240, 280, 280, 303, 312, 313, 322, 332, 335, 346, 348, 353, 358, 362, 368, 383, 387, 395, 401, 407, 417, 446, 451, 468, 469, 477, 484, 490, 504, 513, 514, 707, 707], "ζ = 1": [48, 56, 62, 71, 72, 73, 89, 92, 94, 106, 114, 116, 118, 122, 138, 142, 150, 152, 159, 168, 173, 174, 194, 203, 263, 266, 294, 295, 311, 312, 342, 345, 362, 367, 368, 372, 381, 394, 395, 404, 413, 414, 423, 424, 479, 482, 490, 505, 526, 532, 546, 553, 705, 706]}, "(0, ζ, 0)": {"ζ = 0": [0, 0, 0, 82, 84, 87, 91, 101, 102, 107, 112, 112, 120, 131, 140, 142, 147, 148, 152, 165, 169, 178, 187, 197, 269, 274, 295, 295, 312, 312, 329, 346, 361, 364, 369, 378, 379, 384, 395, 412, 415, 423, 426, 429, 478, 483, 491, 506, 509, 523, 543, 547, 705, 706], "ζ = 1/2*": [31, 35, 48, 70, 81, 86, 91, 94, 97, 102, 109, 116, 119, 132, 142, 146, 146, 152, 152, 159, 170, 187, 189, 198, 265, 270, 294, 295, 311, 312, 335, 347, 361, 363, 368, 375, 383, 386, 394, 412, 414, 418, 423, 427, 479, 483, 490, 505, 517, 534, 539, 551, 705, 706], "ζ = 1": [48, 56, 62, 71, 72, 73, 89, 92, 94, 106, 114, 116, 118, 122, 138, 142, 150, 152, 159, 168, 173, 174, 194, 203, 263, 266, 294, 295, 311, 312, 342, 345, 362, 367, 368, 372, 381, 394, 395, 404, 413, 414, 423, 424, 479, 482, 490, 505, 526, 532, 546, 553, 705, 706]}, "(0, 0, ζ)": {"ζ = 0": [0, 0, 0, 82, 84, 87, 91, 101, 102, 107, 112, 112, 120, 131, 140, 142, 147, 148, 152, 165, 169, 178, 187, 197, 269, 274, 295, 295, 312, 312, 329, 346, 361, 364, 369, 378, 379, 384, 395, 412, 415, 423, 426, 429, 478, 483, 491, 506, 509, 523, 543, 547, 705, 706], "ζ = 1/4*": [24, 27, 41, 71, 72, 82, 99, 102, 106, 111, 113, 116, 119, 129, 130, 141, 144, 150, 153, 162, 173, 179, 189, 196, 269, 273, 295, 295, 312, 312, 330, 342, 361, 364, 373, 377, 379, 390, 391, 410, 416, 422, 425, 428, 478, 481, 497, 507, 508, 518, 545, 546, 705, 706], "ζ = 1/2": [48, 48, 51, 51, 73, 73, 103, 103, 108, 108, 116, 116, 123, 123, 132, 132, 147, 147, 157, 157, 178, 178, 193, 193, 271, 271, 295, 295, 312, 312, 336, 336, 362, 362, 377, 377, 382, 382, 402, 402, 419, 419, 426, 426, 479, 479, 505, 505, 510, 510, 546, 546, 705, 705]}}, "density_of_states": {"bin_width_cm-1": 40, "percent_of_modes": [0, 5, 10, 12, 11, 4, 3, 7, 10, 10, 8, 5, 8, 3, 0, 0, 0, 4]}, "mean_frequency_cm-1": 298, "mean_frequency_by_element_cm-1": {"Sr": 144, "Cu": 187, "Rh": 232, "O": 395}, "debye_temperature_of_the_mean_frequency_K": 571, "widest_gap_cm-1": 152, "branch_groups": [{"branches": 52, "range_cm-1": [0, 553], "kinetic_energy_percent": {"O": 54, "Sr": 23, "Rh": 12, "Cu": 11}}, {"branches": 2, "range_cm-1": [705, 708], "kinetic_energy_percent": {"O": 90}}], "zero_point_energy_meV_per_atom": 55.4, "vibrational_free_energy_meV_per_atom": {"50 K": 55, "100 K": 53, "200 K": 42, "298 K": 22, "600 K": -77, "1000 K": -264}, "vibrational_entropy_J_per_K_mol_atoms": {"50 K": 1.8, "100 K": 6.3, "200 K": 15.5, "298 K": 23.0, "600 K": 38.6, "1000 K": 51.0}, "isochoric_heat_capacity_J_per_K_mol_atoms": {"50 K": 3.9, "100 K": 9.5, "200 K": 17.0, "298 K": 20.5, "600 K": 23.6, "1000 K": 24.5}, "isochoric_specific_heat_at_298_K_J_per_g_K": 0.438, "mean_on_site_force_constant_N_per_m": {"Sr": 122, "Cu": 221, "Rh": 419, "O": 163}, "rms_displacement_along_one_axis_at_298_K_Å": {"Sr": 0.082, "Cu": 0.107, "Rh": 0.067, "O": 0.09}, "rms_displacement_along_one_axis_at_0_K_Å": {"Sr": 0.039, "Cu": 0.048, "Rh": 0.032, "O": 0.057}, "rms_displacement_by_axis_at_298_K_Å": {"Sr": {"a": 0.071, "b": 0.089, "c": 0.086}, "Cu": {"a": 0.077, "b": 0.114, "c": 0.125}, "Rh": {"a": 0.057, "b": 0.078, "c": 0.063}, "O": {"a": 0.079, "b": 0.094, "c": 0.096}}}, "ground_state": {"method": "r²SCAN", "program": "dft", "energy_above_hull_meV_per_atom": 87, "magnetic_order": "antiferromagnetic"}, "notes_on_the_results": {"notes": ["The zone's boundary is listed only where a wave doubles the cell. The softest mode there has 74% of its kinetic energy on Cu and 21% on O, and moves the atoms mostly along c.", "It's calculated as a metal, without LO–TO splitting, so if the real crystal has a gap, the top of each band of modes may be too low.", "The forces are those of its calculated antiferromagnetic order at 0 K.", "The remaining notes are on the crystal's structure and ground state.", "In its magnetic order, a distortion strains the crystal by up to 0.2% and shifts atoms by up to 0.04 Å, which is averaged out in the structure that is given.", "Without a U, the gap in r²SCAN of a compound with moments on an open d shell can be several times too narrow.", "The ground state leaves out spin–orbit coupling, which is strong on Rh, and can change or remove the moments, and with them the order and any gap."]}, "run_times": {"this_property": ["r²SCAN single point, 244 runs (spin-polarised): from 35 s (36 atoms, 96 k-points) to 6.3 min (72 atoms, 48 k-points) on 16 vCPUs, summing to 11 h.", "phonopy, phonon spectrum and thermal properties from given force constants (18 atoms): 2 s on 4 vCPUs (AMD EPYC).", "phonopy, phonon density of states from given force constants (18 atoms): 1 s on 4 vCPUs (AMD EPYC).", "phonopy, phonon dispersion from given force constants (18 atoms): 1 s on 4 vCPUs (AMD EPYC).", "Together these used 174 vCPU-hours."]}}